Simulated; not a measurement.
{"material": "amorphous SiO₂/largely crystalline HfO₂ with an oxide layer of 75% Li and 25% Al", "family": "dipole layers between amorphous silica and largely crystalline hafnia", "design": {"dopant": "Al", "codopant": "Li", "share": 75}, "added_cations_1e14_per_cm2": {"Al": 1.81, "Li": 5.44}, "method": "Learned potentials made this structure. NEP89 quenched the two films, and PET-MAD relaxed them, and then, with every mass set to 25 u, melted the middle of the stack at 5000 K, held it at 3200 K for 4.5 ps, cooled it to 1400 K in 9 ps and then to 100 K, and relaxed it. r²SCAN at 500 eV (PAW, Γ point, dipole correction) then relaxed it for up to 12 steps, towards 0.12 eV/Å. Atoms tagged 0 stayed where the potentials put them, and those tagged 2 moved as one body. The undoped stacks' and crystalline oxides' values were calculated beforehand in the DFT code, with the same PAW files. A threshold shift is the vacuum step of a blank, which is the same stack with a layer of HfO₂, less this stack's.", "check_against_measurements": "This method missed its check: for six elements, differences between mean shifts were 0.32 V off, where 0.25 was allowed and predicting no change gives 0.44. That supports a large change's direction, and not its size. The other quantities are unchecked. Measured with Al alone, in other stacks: +40 mV for each 10¹⁴/cm² (Suarez-Segovia et al., IEEE Electron Device Letters), and +0.12 V for 0.56 nm of its oxide (Zheng et al., IEEE Transactions on Electron Devices, 2022). No measured shift was compared for Li.", "limits": "There is no silicon channel, gate metal or fixed charge, and the layer was put at the interface by hand. The potentials have no explicit long-range electrostatics. PET-MAD's energies favour large dipoles more than r²SCAN's do, so it probably exaggerates differences between layers. The slab's free faces can set its gap. The melt's height is fixed by an assumed volume for each oxide, which the added thickness mostly repeats.", "note": "This is one small glass. Its step scatters from glass to glass by 0.6 to 1.2 V, depending on the layer, so only the mean of many is a prediction. A state's shares are as the DFT code divides it among the atoms, and another division would give other shares.", "zero_of_the_shifts": "The blank only adds HfO₂ to HfO₂, which should shift nothing, yet its vacuum step lies 0.26 ± 0.05 V from that of the stack with no layer, for an unknown cause. So the zero of these shifts is unsure by about that much, and those from the blank were mostly more negative than the measured ones.", "threshold_shift_of_all_cells_V": {"mean": -0.633, "standard_error": 0.081, "cells": 126, "mean_from_the_stack_with_no_layer": -0.372}, "r2SCAN": {"vacuum_step_hafnia_less_silica_eV": -0.481, "slab_gap_eV": 4.361, "highest_filled_state_shares": {"Si": 0.0, "O": 0.95, "Hf": 0.05, "Li": 0.0, "Al": 0.0}, "lowest_empty_state_shares": {"Si": 0.0, "O": 0.43, "Hf": 0.55, "Li": 0.01, "Al": 0.0}, "threshold_shift_V": -1.372, "largest_force_left_eV_per_angstrom": 0.468, "dopants": {"Al": {"effective_coordination_number": 4.35, "oxygen_bond_angstrom": 1.817, "share_of_its_oxygens_on_Si": 0.62, "share_of_its_oxygens_on_Hf": 0.5}, "Li": {"effective_coordination_number": 3.08, "oxygen_bond_angstrom": 1.955, "share_of_its_oxygens_on_Si": 0.35, "share_of_its_oxygens_on_Hf": 0.75}}, "Si_O_Si_bridges": 42, "oxygens_on_one_Si": 12, "O_O_bonds": 0}, "structure_from_the_learned_potentials": {"cell_angstrom": [10.5, 10.5, 27.0], "elements": "Si Si Si O O O O O Si O O O O O O O O O Si O Si O O O Si O O O O O Si O Si O O Si Si O Si Si Si O O O Si O O O Si O O Si O Si Si O O O O O O O O Si O O O Si Si O Si Si Hf O O Hf Hf O Hf O O O O O O Hf O Hf O Hf Hf O O Hf Hf O O O O Hf O O Hf O O O O Hf Hf Hf O Hf O O O O O Hf O O O O O Hf O Hf Hf O Hf O O O Hf O Hf O O O O O Hf O O O O O Li O Li Al Li O O Li O Li Li Al", "tags": "10100011001001011011010010101011010110001111011001101101000110010101100012212221222112122222121212221112112111221111212111212122111122222121112111111111111111", "positions_angstrom": [[6.055, 9.26, 10.496], [5.356, 6.507, 5.626], [5.554, 1.507, 8.955], [4.18, 5.397, 5.465], [1.628, 4.806, 5.393], [1.114, 8.47, 7.56], [4.706, 2.337, 10.041], [3.045, 3.847, 11.35], [8.049, 5.33, 5.838], [6.78, 2.412, 8.29], [1.123, 0.252, 13.054], [6.089, 2.103, 5.774], [2.906, 4.525, 7.689], [3.046, 1.262, 11.684], [0.042, 10.028, 5.761], [7.449, 3.267, 11.029], [7.513, 8.644, 10.889], [6.75, 5.894, 5.032], [3.127, 5.577, 8.976], [5.205, 9.476, 11.833], [1.043, 8.726, 5.968], [5.482, 8.077, 9.52], [2.514, 9.02, 5.408], [9.442, 9.755, 8.094], [0.486, 1.821, 9.304], [4.476, 9.098, 7.312], [3.277, 7.866, 14.395], [7.927, 3.803, 6.346], [8.999, 1.382, 15.559], [8.487, 1.21, 6.543], [1.416, 7.317, 10.861], [0.216, 0.709, 10.476], [0.017, 8.71, 8.718], [9.498, 4.602, 11.679], [3.513, 2.834, 5.752], [2.488, 1.214, 13.189], [8.82, 3.868, 10.434], [0.571, 7.324, 5.307], [4.574, 1.642, 6.125], [4.758, 7.742, 8.146], [3.173, 2.453, 10.611], [9.856, 2.942, 9.604], [6.127, 0.128, 9.579], [2.168, 2.634, 13.853], [0.358, 5.767, 5.746], [2.022, 2.307, 9.468], [0.972, 8.653, 10.028], [5.62, 6.753, 7.208], [9.351, 6.058, 8.272], [1.874, 5.988, 9.974], [8.522, 5.045, 9.288], [4.083, 9.208, 5.731], [4.537, 5.243, 9.787], [9.758, 5.852, 12.651], [9.804, 0.37, 6.965], [9.606, 7.404, 9.056], [4.896, 7.964, 5.007], [0.142, 5.61, 7.367], [4.504, 1.344, 7.73], [9.682, 9.397, 12.086], [2.571, 7.913, 11.832], [0.369, 1.413, 7.67], [4.37, 0.25, 5.307], [3.228, 6.994, 13.002], [9.456, 5.36, 5.011], [0.271, 6.804, 11.859], [3.315, 7.041, 8.312], [10.255, 0.427, 12.046], [8.326, 8.555, 12.309], [8.207, 6.273, 7.158], [3.06, 4.377, 6.066], [7.349, 2.369, 6.754], [5.561, 4.365, 15.044], [9.87, 5.237, 21.937], [6.374, 8.044, 21.992], [5.544, 10.208, 13.685], [1.124, 9.195, 21.562], [9.872, 10.486, 21.938], [8.121, 3.944, 21.566], [7.422, 9.221, 13.445], [1.122, 7.725, 20.171], [1.121, 5.2, 19.979], [2.871, 5.237, 21.933], [5.439, 4.025, 12.847], [4.621, 6.436, 12.39], [2.872, 1.361, 20.463], [7.498, 3.725, 14.251], [8.124, 9.194, 21.566], [6.369, 2.794, 21.993], [6.371, 1.358, 20.468], [1.122, 3.945, 21.561], [8.12, 2.473, 20.18], [6.276, 1.866, 18.416], [2.873, 6.611, 20.463], [8.006, 5.564, 17.798], [4.631, 10.45, 19.98], [5.867, 6.417, 14.945], [2.873, 8.047, 21.988], [4.628, 5.201, 19.981], [4.623, 3.944, 21.563], [4.606, 7.957, 17.136], [1.227, 5.873, 16.221], [1.778, 9.382, 14.806], [8.123, 7.724, 20.177], [9.506, 9.122, 17.34], [2.282, 5.72, 13.251], [8.121, 5.197, 19.983], [1.423, 4.608, 17.945], [10.303, 7.494, 16.434], [1.766, 4.416, 14.649], [4.625, 7.725, 20.175], [9.87, 1.358, 20.466], [4.952, 2.734, 15.965], [3.457, 0.18, 14.016], [9.3, 1.515, 12.685], [6.036, 9.539, 15.51], [8.121, 10.448, 19.983], [6.388, 7.772, 16.254], [6.372, 5.235, 21.94], [0.058, 8.415, 14.687], [2.904, 3.348, 18.133], [2.725, 6.149, 18.286], [1.121, 10.45, 19.979], [10.153, 0.453, 16.87], [9.875, 8.046, 21.989], [3.16, 6.868, 16.441], [4.626, 9.195, 21.564], [1.12, 2.474, 20.172], [9.247, 3.326, 15.264], [0.623, 3.487, 16.162], [8.359, 6.778, 16.194], [3.563, 5.006, 15.489], [6.374, 6.608, 20.467], [4.623, 2.475, 20.174], [9.872, 6.609, 20.465], [6.373, 10.485, 21.942], [2.874, 10.487, 21.932], [9.931, 6.217, 18.27], [2.87, 2.797, 21.987], [1.363, 0.393, 15.96], [4.952, 3.208, 17.857], [1.798, 8.35, 16.588], [9.873, 2.796, 21.99], [9.843, 1.551, 18.4], [10.196, 5.043, 14.038], [8.551, 3.823, 16.991], [6.385, 6.67, 13.161], [6.779, 7.136, 18.267], [8.218, 0.602, 13.942], [4.438, 4.844, 11.602], [4.586, 9.015, 18.634], [6.426, 1.364, 13.277], [6.063, 4.75, 17.15], [8.102, 2.323, 18.169], [8.461, 6.918, 12.739], [6.391, 5.209, 9.003], [8.232, 8.993, 18.705], [6.89, 2.95, 12.695]]}, "structure_after_r2SCAN": {"cell_angstrom": [10.5, 10.5, 27.0], "elements": "Si Si Si O O O O O Si O O O O O O O O O Si O Si O O O Si O O O O O Si O Si O O Si Si O Si Si Si O O O Si O O O Si O O Si O Si Si O O O O O O O O Si O O O Si Si O Si Si Hf O O Hf Hf O Hf O O O O O O Hf O Hf O Hf Hf O O Hf Hf O O O O Hf O O Hf O O O O Hf Hf Hf O Hf O O O O O Hf O O O O O Hf O Hf Hf O Hf O O O Hf O Hf O O O O O Hf O O O O O Li O Li Al Li O O Li O Li Li Al", "tags": "10100011001001011011010010101011010110001111011001101101000110010101100012212221222112122222121212221112112111221111212111212122111122222121112111111111111111", "positions_angstrom": [[6.124, 9.272, 10.446], [5.356, 6.507, 5.626], [5.588, 1.492, 8.921], [4.18, 5.397, 5.465], [1.628, 4.806, 5.393], [1.114, 8.47, 7.56], [4.817, 2.374, 10.005], [2.983, 3.781, 11.18], [8.049, 5.33, 5.838], [6.78, 2.412, 8.29], [1.302, 0.286, 12.944], [6.089, 2.103, 5.774], [2.906, 4.525, 7.689], [3.197, 1.176, 11.514], [0.042, 10.028, 5.761], [7.704, 3.258, 10.995], [7.643, 8.787, 10.825], [6.75, 5.894, 5.032], [3.109, 5.572, 8.969], [5.306, 9.521, 11.791], [1.043, 8.726, 5.968], [5.552, 8.077, 9.489], [2.514, 9.02, 5.408], [9.442, 9.755, 8.094], [0.562, 1.848, 9.26], [4.476, 9.098, 7.312], [3.561, 7.966, 14.081], [7.927, 3.803, 6.346], [9.212, 1.303, 15.404], [8.487, 1.21, 6.543], [1.591, 7.416, 10.766], [0.188, 0.851, 10.519], [0.017, 8.71, 8.718], [9.792, 4.843, 11.376], [3.513, 2.834, 5.752], [2.68, 1.241, 13.027], [8.985, 3.94, 10.34], [0.571, 7.324, 5.307], [4.574, 1.642, 6.125], [4.758, 7.742, 8.146], [3.257, 2.406, 10.476], [10.038, 3.07, 9.487], [6.174, 0.116, 9.506], [2.394, 2.689, 13.608], [0.358, 5.767, 5.746], [2.138, 2.158, 9.325], [0.952, 8.745, 10.038], [5.62, 6.753, 7.208], [9.351, 6.058, 8.272], [1.812, 6.028, 9.896], [8.486, 5.035, 9.217], [4.083, 9.208, 5.731], [4.477, 5.261, 9.81], [10.006, 5.984, 12.468], [9.804, 0.37, 6.965], [9.63, 7.392, 9.076], [4.896, 7.964, 5.007], [0.142, 5.61, 7.367], [4.504, 1.344, 7.73], [9.458, 9.824, 12.351], [2.95, 7.977, 11.458], [0.369, 1.413, 7.67], [4.37, 0.25, 5.307], [3.683, 7.163, 12.666], [9.456, 5.36, 5.011], [0.631, 7.025, 11.996], [3.315, 7.041, 8.312], [10.392, 0.664, 12.122], [8.36, 8.618, 12.278], [8.207, 6.273, 7.158], [3.06, 4.377, 6.066], [7.349, 2.369, 6.754], [5.791, 4.389, 14.835], [10.116, 5.268, 21.55], [6.62, 8.074, 21.606], [5.693, 10.283, 13.65], [1.37, 9.226, 21.174], [10.118, 10.517, 21.551], [8.367, 3.975, 21.179], [7.282, 8.808, 13.464], [1.368, 7.756, 19.784], [1.366, 5.231, 19.592], [3.117, 5.268, 21.546], [5.435, 3.928, 12.707], [5.068, 6.533, 12.135], [3.118, 1.392, 20.076], [7.675, 3.757, 13.986], [8.37, 9.224, 21.179], [6.615, 2.825, 21.606], [6.617, 1.388, 20.081], [1.368, 3.976, 21.174], [8.366, 2.504, 19.792], [6.52, 1.83, 18.034], [3.119, 6.642, 20.076], [8.26, 5.53, 17.397], [4.876, 10.481, 19.593], [5.996, 6.474, 14.807], [3.119, 8.078, 21.601], [4.873, 5.232, 19.594], [4.868, 3.975, 21.176], [4.892, 8.051, 16.793], [1.524, 5.931, 15.831], [2.046, 9.431, 14.679], [8.369, 7.755, 19.79], [9.791, 9.064, 17.165], [2.892, 5.726, 12.816], [8.367, 5.228, 19.596], [1.667, 4.62, 17.571], [10.561, 7.486, 16.175], [2.007, 4.507, 14.305], [4.871, 7.756, 19.788], [10.116, 1.389, 20.079], [5.171, 2.721, 15.651], [3.659, 0.266, 13.895], [9.742, 1.929, 12.876], [6.292, 9.828, 15.479], [8.367, 10.479, 19.596], [6.703, 7.916, 15.936], [6.617, 5.266, 21.553], [0.288, 8.577, 14.517], [3.114, 3.331, 17.798], [3.003, 6.14, 17.917], [1.366, 10.481, 19.592], [10.417, 0.394, 16.666], [10.121, 8.077, 21.602], [3.517, 6.875, 16.129], [4.872, 9.226, 21.177], [1.366, 2.504, 19.785], [9.533, 3.199, 14.82], [0.874, 3.526, 15.752], [8.632, 6.812, 15.828], [3.781, 4.991, 15.198], [6.619, 6.639, 20.08], [4.869, 2.506, 19.787], [10.117, 6.64, 20.078], [6.618, 10.516, 21.555], [3.119, 10.518, 21.545], [10.209, 6.16, 17.878], [3.116, 2.828, 21.6], [1.659, 0.446, 15.821], [5.171, 3.161, 17.556], [2.106, 8.333, 16.352], [10.118, 2.827, 21.603], [10.101, 1.647, 18.041], [10.466, 5.102, 13.764], [8.812, 3.844, 16.537], [6.637, 6.874, 13.076], [7.052, 7.162, 17.857], [8.437, 0.609, 13.86], [4.288, 4.878, 11.661], [4.793, 9.16, 18.224], [6.754, 1.285, 13.059], [6.307, 4.699, 16.906], [8.325, 2.298, 17.651], [8.707, 7.002, 12.517], [6.334, 5.206, 9.155], [8.4, 8.99, 18.367], [6.945, 2.96, 12.541]]}, "run_times": ["melt and quench of 2 cells with the learned potential PET-MAD, 64 runs (158 atoms): 1,994 to 8,509 s each on 4 vCPUs (AMD EPYC, Intel Xeon).", "r²SCAN relaxation, 126 runs (158 atoms): 89 to 1,089 s each on 16 vCPUs (AMD EPYC, Intel Xeon).", "HSE06 single point, 4 runs (158 atoms): 384 to 628 s each on 16 vCPUs (AMD EPYC, Intel Xeon)."]}